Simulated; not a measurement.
{"formula": "TiFe", "space_group": "Pm-3m", "property": "sound speeds, the Debye temperature, and rough estimates of the thermal conductivity", "method": {"name": "Christoffel's equation for sound, starting from the crystal as relaxed in MS2", "program": "VASP 6.6.1", "run_in": "MS2", "by_quantity": ["Debye temperature, longitudinal speed of sound, transverse speed of sound: MS2, from the elastic constants"], "in_general": "The elastic constants, from strained cells in the ground state's own method, give the speeds and the Debye temperature. Cahill's model gives the conductivity of a glass, and Slack's formula a rough one for the crystal, with no scattering calculated and the anharmonicity guessed from Poisson's ratio. In our test on 51 measured crystals, with r²SCAN's elastic constants, Slack's was typically off by a factor of 2.6, either way. The ground state's own program gives the stresses. Our own scripts fit the elastic constants to them, and apply the published formulas."}, "structure": {"cell": {"a": 2.938}, "sites": [["Ti", "1a", 0, 0, 0], ["Fe", "1b", 0.5, 0.5, 0.5]], "relaxed_in": "MS2", "starting_structure": "a measured one from the Crystallography Open Database"}, "values": {"longitudinal_sound_speed_of_a_polycrystal_in_km/s": 7.5, "shear_sound_speed_of_a_polycrystal_in_km/s": 4.43, "Debye_mean_of_the_sound_speeds_in_km/s": 4.9, "highest_sound_speed_in_any_direction_in_km/s": 7.87, "lowest_sound_speed_in_any_direction_in_km/s": 4.15, "acoustic_impedance_of_a_polycrystal_in_MRayl": 51.0, "Debye_temperature_from_the_elastic_constants_in_K": 625, "least_lattice_thermal_conductivity_at_300_K_by_Cahill's_model_in_W/(m_K)": 1.31, "lattice_thermal_conductivity_at_300_K_by_Slack's_formula_in_W/(m_K)": null}, "notes_on_the_results": {"notes": ["Sound, from the elastic constants by VASP's MS2: in a polycrystal 7.50 km/s lengthwise and 4.43 in shear, from a bulk modulus of 205 GPa, a shear modulus of 133 GPa and a density of 6.79 g/cm³. Its acoustic impedance is 51.0 MRayl.", "The three waves' speeds in km/s are 7.87, 4.15 and 4.15 along a. Over all directions they range from 4.15 to 7.87.", "Debye temperature: 625 K, from a mean speed of 4.90 km/s, which is over the single crystal's directions and weights the slowest waves most.", "Cahill's model gives 1.31 W/(m K) at 300 K for the conductivity that its lattice would have as a glass, which is roughly the least that it could have.", "In MS2 it is a metal, whose electrons carry and scatter heat, so Slack's estimate is left out."]}, "run_times": {"this_calculation": ["The learned potential PET-OMat, finite-difference Hessian to precondition DFT's relaxation, 2 runs (2 atoms): 1 s each on 4 vCPUs (Intel Xeon).", "VASP, MS2 relaxation in a fixed cell for the elastic constants, 2 runs (2 atoms, 28×28×28 k-mesh, 1 step): 7.8 to 11 min each on 16 vCPUs.", "Together these used 5.0 vCPU-hours."]}}